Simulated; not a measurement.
{"material": "amorphous Sc₀.₇Er₀.₃O₁.₅ on GaN", "family": "amorphous insulators on GaN and silicon carbide", "design": {"channel": "GaN", "host": "Sc", "guest": "Er", "share": 0.3, "nitrogen": 0}, "what": "band alignment of amorphous Sc₀.₇Er₀.₃O₁.₅ on GaN(0001)", "method": "The line-up is the mean of 10 stacks in r²SCAN, and the insulator's edges are the median of 6 vibrating cells in dielectric-dependent PBE0. All were quenched with the learned potential PET-MAD. The channel's edges are HSE06's, with spin–orbit coupling. The code is our DFT code, but for the channel's lattice and spin–orbit shift and the permittivity, which are VASP's. The interfaces are abrupt, with no interlayer. A stack has a gap if r²SCAN gives it over 0.3 eV at its one k-point. The others are averaged in, and the barriers are unsound if they are the majority. VASP is version 6.6.1, in our patched build r9 for the channel, and our patched build r10 for the permittivity. Stacks and cells of the glass are tested by their structures, with limits of our own, and those that fail are left out of the means. A stack fails if no chain of bonds leads through its insulator, if it holds a molecule of N₂, or if it partly crystallised. A cell of the glass fails for either of the last two reasons, and also counts as partly crystallised if neighbouring cations' bond-order vectors q₆ overlap by over 0.5 on average. One with a bond between two anions is also run in r²SCAN on 2×2×2 k-points, and fails unless it has a gap of at least 0.5 eV there. Any that fail several tests are counted under only one. The method's own check against measurements was made without these tests. PET-MAD gives forces in two ways, as the gradient of its energy and by a quicker direct prediction, which needn't agree with it. The glass alone was quenched with the gradient. The stacks, and the glasses in the method's own check against measurements, were quenched with the direct forces. On average, the middles of the stacks' films are 82% as dense as the glass. The optical permittivity is from r²SCAN in VASP.", "check_against_measurements": {"summary": "Barriers for holes were compared with 18 photoemission values from three groups, mostly of simple oxides on GaN. A change of insulator within one group's values was 0.63 eV off, against 1.03 eV for predicting no change, but among the metal oxides alone it was hardly better than predicting no change. Barriers for electrons failed the same check (1.6 eV off, no better than no change), and oxynitrides, the interface's own dipole and the other properties are unchecked.", "properties": {"barrier for holes": {"bar": "missed, with an error in a change of 0.63 eV, where 0.5 was allowed and predicting no change gives 1.03", "least_change_taken_as_resolved": "0.65 eV"}}, "failed": {"barrier for electrons": "an error in a change of 1.63 eV, against a bar of 0.50 and 1.60 for predicting no change"}}, "known_limit": "Against 12 measured cases on GaN and SiC, ten of this method's conduction edges were within about 0.8 eV, as often high as low. MgO's was about 3 eV too low, and that of an oxide of Al and Ti 1.5 eV too high. So a change in the barrier for electrons between insulators was no better than predicting none. Where our DFT code holds a lanthanide's 4f shell in the core, it uses pslibrary's PAW files with an added f projector. That projector was set by agreement with VASP, so a repeat in VASP isn't wholly independent.", "caveats": ["The learned potential treated Er as Y. DFT has Er with its 4f shell in the core, so the edges leave out any 4f levels.", "By our own rule, a cell is partly crystallised if its cations' strongest Bragg peak is over half a perfect crystal's. Glassy ones have 0.15 to 0.4 of it, and some lie between.", "The hybrid's gaps of these glasses can miss those of real films by about 2 eV either way. Silica's is 9.9 eV against a measured 8.9 (Afanas'ev and Stesmans, 2000), and MgO's barriers on GaN are 2.3 eV for holes and 0.1 for electrons, against a measured 1.2 and 2.8 (Supardan and colleagues, 2019)."], "percent_of_stacks_with_a_gap": 100.0, "channel_gap_ev": 3.154, "values": {"electron_barrier_ev": 1.773, "hole_barrier_ev": 1.065, "insulator_gap_ev": 5.992, "density_g_cm3": 5.407, "optical_permittivity": 4.05}, "standard_errors_of_sampling": {"electron_barrier_ev": 0.09, "hole_barrier_ev": 0.083, "insulator_gap_ev": 0.068, "density_g_cm3": 0.033, "optical_permittivity": 0.021}, "tests_of_the_structures": {"stacks": {"calculated": 10, "passed": 10}, "cells_of_the_glass": {"calculated": 6, "passed": 6}}, "definitions": "The barrier for holes is the channel's valence edge less the insulator's, and that for electrons is the insulator's conduction edge less the channel's. By our own rule, the glass's valence edge passes over one filled level for every 20 anions, which in oxides usually puts it 0.2 to 0.7 eV under the highest, and with nitrogen can put it further. Its conduction edge passes over up to as many empty levels that are spread over fewer than ten atoms.", "run_times": ["r²SCAN and HSE06 on the channel's crystal in our DFT code (4 atoms): 11 s on 16 vCPUs (Intel Xeon).", "melt and quench of the insulator on the channel with PET-MAD, 10 runs (287 atoms): 1,365 to 4,571 s each on 16 vCPUs (AMD EPYC).", "r²SCAN relaxation of the stack in our DFT code, 10 runs (377 atoms): 403 to 1,712 s each on 16 vCPUs (AMD EPYC, Intel Xeon).", "melt, quench and vibrations of the glass with PET-MAD, on its energy's gradient, 6 runs (100 atoms): 4,101 to 4,257 s each on 4 vCPUs (AMD EPYC).", "r²SCAN relaxation of the glass in our DFT code, 6 runs (100 atoms): 101 to 444 s each on 16 vCPUs (AMD EPYC, Intel Xeon).", "levels of the glass in our DFT code, once with HSE06 and twice with dielectric-dependent PBE0, 6 runs (100 atoms): 224 to 337 s each on 16 vCPUs (AMD EPYC)."]}